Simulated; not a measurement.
{"formula": "Cs4HTeI", "space_group": "I4mm", "property": "refractive index and optical absorption", "method": {"name": "r²SCAN+rVV10 by independent particles, moved to HSE06's gap, without excitons, local fields, phonons or spin–orbit coupling", "program": "dft", "known_error": "In our tests on 54 crystals with direct gaps over 1.2 eV, it missed the refractive index measured below the gap by 3% on average, while Abbe numbers were about a quarter too high, and absorption near the edge was often only half the measured."}, "notes": ["If p, d or f levels of Te and I form a band edge, spin–orbit coupling mixes them, which can shrink the spread between polarisations.", "The onsets share the error of HSE06's gap. In our tests on 150 semiconductors to which it gave 1 to 4 eV, HSE06 missed the measured gap by 0.3 eV on average, and was up to about 1 eV too narrow in ionic ones.", "The remaining notes are on the crystal's structure and ground state.", "The gap in r²SCAN+rVV10 is typically 20 to 30% too narrow, by our tests.", "With spin–orbit coupling a gap in r²SCAN+rVV10 is usually too narrow, so it needn't be nearer the real one than the gap without."], "caution": "Some of these results are doubtful; see the notes after them.", "structure": {"cell": {"a": 5.673, "c": 19.965}, "sites": [["Cs", "2a", 0, 0, 0], ["Cs", "2a", 0, 0, 0.3467], ["Cs", "4b", 0, 0.5, 0.1614], ["H", "2a", 0, 0, 0.1948], ["Te", "2a", 0, 0, 0.5337], ["I", "2a", 0, 0, 0.806]], "relaxed_in": "r²SCAN+rVV10", "starting_structure": "a calculated one from the Alexandria database"}, "values": {"refractive_index_at_long_wavelengths": 1.88, "electronic_permittivity": 3.53, "refractive_index_at_589_nm": 1.97, "refractive_index_at_589_nm_by_polarisation": {"across c": 1.97, "along c": 1.98}, "birefringence_at_long_wavelengths": 0.007, "birefringence_at_589_nm": 0.006, "abbe_number": 11, "onset_of_direct_absorption_at_1_per_μm_eV": 2.95, "onset_above_band_gap_eV": 0.05, "onset_of_direct_absorption_at_10_per_μm_eV": 3.69, "direct_absorption_at_589_nm_per_μm": 0, "efficiency_of_an_ideal_solar_cell_0.5_μm_thick_by_direct_absorption_percent": 4.9}, "ground_state": {"method": "r²SCAN+rVV10", "program": "dft", "energy_above_hull_meV_per_atom": 36, "magnetic_order": "none"}, "notes_on_the_results": {"notes": ["Every transition is moved up by 0.43 eV, which makes the least direct gap 2.90 eV, as in HSE06. That is also its band gap.", "The transition across r²SCAN+rVV10's least direct gap, at Γ, is allowed: its Kane energy 2|p|²/m is 1.48 eV, as a mean over polarisations (2.2 across c and 0.00 along c). That is summed over the 2 transitions within about 0.03 eV of the lowest.", "Some polarisation reaches 1 per μm at 2.93 eV, and at 3.32 eV all of them do, a spread of 0.39 eV. By axis, it is first reached at 2.93 eV across c and 3.32 eV along c.", "Up to 10 eV, the mean ε₂, smoothed by 0.1 eV, has peaks of 3.2 at 4.4 eV, 4.1 at 6.6 eV and 1.9 at 9.1 eV.", "Sunlight (AM1.5G) offers 2.4 mA/cm² above the band gap of 2.90 eV, of which a film 500 nm thick on a mirror, with no reflection at its front, absorbs 2.0. With only the radiative loss of a perfect absorber with that gap, a film's efficiency would be 4.9%.", "Spin–orbit coupling, which is left out, narrows the least direct gap by 0.23 eV, and may move the onsets by as much. The Abbe number would be lower, with the edge so near to blue light."]}, "run_times": {"this_property": ["HSE06 single point with band energies (7 atoms, 32 k-points, bands at 3 k-points): 14 s on 16 vCPUs (Intel Xeon).", "r²SCAN+rVV10 single point with independent-particle optics (7 atoms, 75 k-points, 88 bands, k·p interpolation between the k-points): 42 s on 4 vCPUs (Intel Xeon).", "r²SCAN+rVV10 single point with independent-particle optics (7 atoms, 75 k-points, 1 k-point for the optics, 17 empty bands): 34 s on 4 vCPUs (Intel Xeon).", "Together these used 8.8 vCPU-minutes."]}}